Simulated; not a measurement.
{"material": "amorphous SiO₂/largely crystalline HfO₂ with an oxide layer of 75% Li and 25% Ba", "family": "dipole layers between amorphous silica and largely crystalline hafnia", "design": {"dopant": "Li", "codopant": "Ba", "share": 25}, "added_cations_1e14_per_cm2": {"Ba": 1.81, "Li": 5.44}, "method": "Learned potentials made this structure. NEP89 quenched the two films, and PET-MAD relaxed them, and then, with every mass set to 25 u, melted the middle of the stack at 5000 K, held it at 3200 K for 4.5 ps, cooled it to 1400 K in 9 ps and then to 100 K, and relaxed it. r²SCAN at 500 eV (PAW, Γ point, dipole correction) then relaxed it for up to 12 steps, towards 0.12 eV/Å. Atoms tagged 0 stayed where the potentials put them, and those tagged 2 moved as one body. The undoped stacks' and crystalline oxides' values were calculated beforehand in the DFT code, with the same PAW files. A threshold shift is the vacuum step of a blank, which is the same stack with a layer of HfO₂, less this stack's.", "check_against_measurements": "This method missed its check: for six elements, differences between mean shifts were 0.32 V off, where 0.25 was allowed and predicting no change gives 0.44. That supports a large change's direction, and not its size. The other quantities are unchecked. No measured shift was compared for Ba. No measured shift was compared for Li.", "limits": "There is no silicon channel, gate metal or fixed charge, and the layer was put at the interface by hand. The potentials have no explicit long-range electrostatics. PET-MAD's energies favour large dipoles more than r²SCAN's do, so it probably exaggerates differences between layers. The slab's free faces can set its gap. The melt's height is fixed by an assumed volume for each oxide, which the added thickness mostly repeats.", "note": "This is one small glass. Its step scatters from glass to glass by 0.6 to 1.2 V, depending on the layer, so only the mean of many is a prediction. A state's shares are as the DFT code divides it among the atoms, and another division would give other shares.", "zero_of_the_shifts": "The blank only adds HfO₂ to HfO₂, which should shift nothing, yet its vacuum step lies 0.26 ± 0.05 V from that of the stack with no layer, for an unknown cause. So the zero of these shifts is unsure by about that much, and those from the blank were mostly more negative than the measured ones.", "threshold_shift_of_all_cells_V": {"mean": -1.077, "standard_error": 0.077, "cells": 126, "mean_from_the_stack_with_no_layer": -0.805}, "r2SCAN": {"vacuum_step_hafnia_less_silica_eV": -0.742, "slab_gap_eV": 4.037, "highest_filled_state_shares": {"O": 0.93, "Si": 0.04, "Hf": 0.0, "Li": 0.02, "Ba": 0.0}, "lowest_empty_state_shares": {"O": 0.41, "Si": 0.0, "Hf": 0.59, "Li": 0.0, "Ba": 0.0}, "threshold_shift_V": -0.758, "largest_force_left_eV_per_angstrom": 0.217, "dopants": {"Ba": {"effective_coordination_number": 6.47, "oxygen_bond_angstrom": 2.783, "share_of_its_oxygens_on_Si": 0.69, "share_of_its_oxygens_on_Hf": 0.5}, "Li": {"effective_coordination_number": 2.97, "oxygen_bond_angstrom": 1.937, "share_of_its_oxygens_on_Si": 0.53, "share_of_its_oxygens_on_Hf": 0.53}}, "Si_O_Si_bridges": 43, "oxygens_on_one_Si": 10, "O_O_bonds": 0}, "structure_from_the_learned_potentials": {"cell_angstrom": [10.5, 10.5, 28.0], "elements": "O Si O O O O Si O O O Si O O O Si O O Si O Si O Si O O O Si O Si Si O Si Si O O O O Si O O O O O Si O O O O O Si Si Si Si O O O O O O O O Si O O Si Si Si O O Si O Si O O Hf O Hf Hf Hf Hf O Hf O Hf Hf O O Hf O Hf O Hf O Hf O O Hf O O O Hf O Hf O O O O O O O O O O Hf O O O O O O O O O O O Hf Hf Hf O Hf O O Hf O O O O Hf O Hf O Hf O O O Li Li O O Li O Li O O Ba Ba Li Li", "tags": "0101000010011010010001010111010000100011110111101101010110111110100100111122112212211212121122221111122122211221212221111222122111121211122221211111111111111", "positions_angstrom": [[2.121, 7.28, 5.28], [6.311, 9.055, 9.962], [10.264, 1.556, 8.015], [1.571, 10.423, 15.002], [2.691, 8.242, 7.769], [8.355, 8.876, 6.834], [4.831, 10.38, 6.164], [0.05, 10.174, 6.054], [7.576, 0.323, 12.655], [6.27, 8.581, 8.402], [0.687, 0.964, 6.791], [0.666, 5.197, 11.02], [0.983, 2.387, 10.216], [10.127, 7.461, 5.651], [1.84, 6.277, 10.917], [0.096, 8.623, 8.067], [5.405, 4.219, 6.43], [4.632, 5.176, 10.076], [1.073, 3.748, 7.62], [0.381, 2.865, 8.774], [3.674, 9.359, 5.585], [9.66, 4.669, 10.702], [3.021, 3.514, 5.757], [8.133, 7.465, 13.081], [0.8, 4.905, 5.296], [5.195, 5.328, 12.902], [5.977, 6.048, 14.061], [2.896, 0.563, 14.205], [0.868, 6.426, 5.864], [4.849, 3.59, 10.35], [1.425, 3.586, 6.044], [3.498, 0.993, 8.386], [4.831, 1.484, 5.69], [4.603, 10.494, 7.756], [7.296, 10.355, 9.974], [6.742, 6.724, 6.673], [9.913, 8.779, 6.604], [4.023, 2.496, 7.988], [3.266, 0.752, 9.965], [2.094, 6.883, 12.37], [7.112, 2.316, 10.905], [8.598, 5.845, 10.918], [6.857, 8.356, 6.916], [3.06, 5.534, 10.127], [4.294, 0.314, 15.068], [9.691, 3.933, 9.24], [6.95, 7.829, 10.751], [1.055, 6.288, 7.482], [2.628, 6.412, 13.867], [8.345, 7.395, 11.479], [1.317, 7.613, 8.372], [7.78, 0.846, 11.187], [0.813, 2.128, 5.641], [9.4, 0.939, 10.837], [2.126, 0.716, 7.534], [3.076, 10.411, 12.643], [0.559, 1.67, 12.815], [6.137, 9.443, 5.92], [4.895, 1.451, 11.904], [1.419, 7.491, 9.943], [4.007, 0.211, 11.33], [9.509, 3.44, 11.755], [3.621, 5.1, 13.406], [5.452, 5.758, 7.043], [5.688, 2.79, 11.47], [3.242, 7.932, 6.252], [4.287, 6.706, 6.436], [4.928, 9.484, 10.758], [4.372, 2.923, 6.445], [5.309, 5.519, 8.65], [10.39, 2.093, 11.461], [5.249, 5.916, 11.391], [1.107, 1.787, 18.171], [9.607, 8.192, 18.683], [2.721, 3.185, 20.699], [4.472, 4.599, 21.185], [0.825, 0.091, 17.058], [8.11, 5.609, 17.399], [4.471, 9.846, 21.198], [6.226, 5.711, 20.905], [6.195, 8.104, 18.576], [9.72, 3.181, 20.703], [0.971, 4.596, 21.185], [0.998, 5.522, 16.719], [4.258, 1.964, 18.006], [2.721, 0.459, 20.902], [2.866, 8.341, 18.634], [4.47, 8.472, 22.67], [9.837, 2.975, 18.495], [7.967, 3.223, 22.658], [4.658, 0.209, 17.119], [4.506, 9.697, 19.058], [9.722, 1.93, 22.287], [2.721, 8.433, 20.715], [4.468, 3.227, 22.656], [0.972, 9.844, 21.198], [6.491, 6.887, 16.845], [9.781, 9.277, 17.009], [10.058, 6.467, 17.887], [7.257, 7.4, 14.935], [6.373, 1.458, 16.769], [7.973, 4.597, 21.188], [0.971, 6.031, 22.716], [0.93, 9.397, 19.007], [4.472, 0.788, 22.715], [6.218, 3.186, 20.701], [6.219, 8.434, 20.715], [1.982, 7.192, 17.278], [7.996, 9.584, 18.92], [0.972, 0.786, 22.717], [0.974, 3.225, 22.656], [8.191, 1.752, 18.451], [2.722, 7.178, 22.294], [8.072, 4.228, 19.059], [7.977, 6.03, 22.718], [9.721, 0.454, 20.907], [6.224, 0.459, 20.904], [2.618, 4.304, 16.905], [6.454, 4.264, 17.091], [2.685, 2.157, 14.254], [2.794, 9.782, 17.157], [9.723, 5.709, 20.9], [9.72, 8.43, 20.714], [4.471, 6.032, 22.714], [6.399, 2.895, 18.461], [7.97, 9.844, 21.2], [6.222, 1.934, 22.286], [0.982, 4.301, 19.064], [2.765, 3.266, 18.588], [7.883, 7.005, 18.926], [7.72, 9.429, 15.178], [2.722, 1.935, 22.284], [4.451, 7.133, 18.668], [2.72, 5.711, 20.9], [8.704, 6.353, 15.609], [9.75, 1.138, 16.24], [8.02, 0.121, 16.98], [7.972, 0.785, 22.72], [9.723, 7.177, 22.294], [0.972, 8.472, 22.67], [6.223, 7.18, 22.296], [4.498, 4.254, 19.093], [7.967, 8.471, 22.672], [1.397, 5.798, 14.76], [4.892, 5.591, 17.737], [0.445, 1.858, 14.699], [3.44, 7.561, 14.544], [6.169, 9.459, 17.112], [2.568, 8.432, 15.773], [9.505, 8.422, 11.117], [1.971, 3.146, 12.954], [9.805, 4.148, 16.912], [5.752, 3.756, 12.789], [4.704, 3.296, 15.317], [9.837, 9.561, 13.451], [6.499, 10.454, 14.077], [9.613, 9.635, 9.784]]}, "structure_after_r2SCAN": {"cell_angstrom": [10.5, 10.5, 28.0], "elements": "O Si O O O O Si O O O Si O O O Si O O Si O Si O Si O O O Si O Si Si O Si Si O O O O Si O O O O O Si O O O O O Si Si Si Si O O O O O O O O Si O O Si Si Si O O Si O Si O O Hf O Hf Hf Hf Hf O Hf O Hf Hf O O Hf O Hf O Hf O Hf O O Hf O O O Hf O Hf O O O O O O O O O O Hf O O O O O O O O O O O Hf Hf Hf O Hf O O Hf O O O O Hf O Hf O Hf O O O Li Li O O Li O Li O O Ba Ba Li Li", "tags": "0101000010011010010001010111010000100011110111101101010110111110100100111122112212211212121122221111122122211221212221111222122111121211122221211111111111111", "positions_angstrom": [[2.121, 7.28, 5.28], [6.548, 8.985, 9.939], [10.264, 1.556, 8.015], [2.2, 9.611, 14.821], [2.691, 8.242, 7.769], [8.355, 8.876, 6.834], [4.831, 10.38, 6.164], [0.05, 10.174, 6.054], [7.817, 0.225, 12.616], [6.27, 8.581, 8.402], [0.687, 0.964, 6.791], [0.523, 5.184, 10.491], [1.112, 2.438, 10.164], [10.127, 7.461, 5.651], [1.875, 5.963, 10.713], [0.096, 8.623, 8.067], [5.405, 4.219, 6.43], [4.701, 5.008, 10.03], [1.073, 3.748, 7.62], [0.381, 2.865, 8.774], [3.674, 9.359, 5.585], [9.587, 4.49, 10.59], [3.021, 3.514, 5.757], [8.493, 7.221, 12.935], [0.8, 4.905, 5.296], [5.575, 5.112, 12.748], [6.346, 5.882, 13.878], [3.397, 0.008, 14.136], [0.868, 6.426, 5.864], [5.159, 3.464, 10.188], [1.425, 3.586, 6.044], [3.498, 0.993, 8.386], [4.831, 1.484, 5.69], [4.603, 10.494, 7.756], [7.754, 10.096, 9.942], [6.742, 6.724, 6.673], [9.913, 8.779, 6.604], [4.023, 2.496, 7.988], [3.364, 0.728, 9.973], [2.098, 6.134, 12.279], [7.346, 2.022, 10.642], [8.456, 5.589, 10.82], [6.857, 8.356, 6.916], [3.09, 5.143, 10.021], [4.912, -0.309, 14.759], [9.521, 3.691, 9.182], [7.037, 7.72, 10.759], [1.055, 6.288, 7.482], [2.943, 5.643, 13.609], [8.461, 7.164, 11.331], [1.317, 7.613, 8.372], [8.119, 0.671, 11.147], [0.813, 2.128, 5.641], [9.754, 0.809, 10.948], [2.126, 0.716, 7.534], [3.375, 10.166, 12.502], [0.94, 1.706, 12.846], [6.137, 9.443, 5.92], [5.064, 1.489, 11.881], [1.674, 7.376, 9.917], [4.245, 0.216, 11.254], [9.682, 3.355, 11.75], [4.086, 4.484, 13.164], [5.452, 5.758, 7.043], [6.021, 2.664, 11.27], [3.242, 7.932, 6.252], [4.287, 6.706, 6.436], [5.246, 9.606, 10.662], [4.372, 2.923, 6.445], [5.309, 5.519, 8.65], [10.681, 2.075, 11.513], [5.305, 5.81, 11.303], [2.116, 0.882, 17.921], [10.489, 7.203, 18.234], [3.678, 2.164, 20.263], [5.429, 3.578, 20.749], [1.748, -0.782, 16.853], [8.92, 4.661, 16.889], [5.428, 8.825, 20.763], [7.183, 4.69, 20.469], [7.019, 7.058, 18.151], [10.677, 2.16, 20.267], [1.928, 3.576, 20.749], [1.937, 4.491, 16.566], [5.173, 0.947, 17.64], [3.678, -0.562, 20.467], [3.775, 7.374, 18.227], [5.427, 7.452, 22.234], [10.67, 1.978, 18.025], [8.924, 2.203, 22.222], [5.531, -0.784, 16.688], [5.503, 8.696, 18.589], [10.679, 0.91, 21.851], [3.678, 7.412, 20.279], [5.425, 2.206, 22.22], [1.929, 8.824, 20.763], [7.147, 5.725, 16.573], [10.704, 8.422, 16.653], [10.888, 5.476, 17.436], [7.832, 6.916, 14.833], [7.244, 0.382, 16.398], [8.93, 3.576, 20.752], [1.928, 5.01, 22.28], [1.852, 8.435, 18.627], [5.429, -0.233, 22.279], [7.176, 2.166, 20.265], [7.176, 7.413, 20.279], [2.803, 6.256, 16.955], [8.838, 8.582, 18.489], [1.929, -0.234, 22.281], [1.931, 2.204, 22.22], [8.964, 0.813, 18.231], [3.679, 6.157, 21.858], [9.019, 3.298, 18.592], [8.934, 5.01, 22.283], [10.678, -0.567, 20.472], [7.18, -0.562, 20.469], [3.763, 3.5, 16.599], [7.47, 3.136, 16.526], [3.105, 1.547, 14.489], [3.662, 8.848, 16.791], [10.68, 4.688, 20.465], [10.677, 7.41, 20.278], [5.428, 5.011, 22.278], [7.23, 1.943, 18.04], [8.927, 8.824, 20.765], [7.179, 0.914, 21.85], [1.918, 3.39, 18.554], [3.731, 2.288, 18.168], [8.771, 6.055, 18.441], [8.696, 8.94, 14.907], [3.679, 0.914, 21.848], [5.283, 6.114, 18.389], [3.677, 4.69, 20.464], [9.316, 5.773, 15.259], [10.621, 0.45, 16.352], [8.962, -0.74, 16.747], [8.929, -0.235, 22.284], [10.68, 6.156, 21.858], [1.929, 7.451, 22.234], [7.18, 6.159, 21.86], [5.528, 3.236, 18.672], [8.924, 7.45, 22.236], [1.982, 4.701, 14.53], [5.578, 4.63, 17.294], [0.809, 1.719, 14.842], [3.692, 6.888, 14.151], [6.912, 8.225, 16.44], [2.993, 7.626, 15.492], [9.661, 8.078, 10.818], [2.424, 2.885, 13.414], [10.748, 3.146, 16.388], [6.402, 3.676, 12.491], [5.58, 2.448, 14.801], [10.492, 9.115, 13.072], [7.314, 9.974, 14.122], [9.652, 9.476, 9.664]]}, "run_times": ["melt and quench of 2 cells with the learned potential PET-MAD, 64 runs (157 atoms): 1,957 to 4,808 s each on 4 vCPUs (AMD EPYC, Intel Xeon).", "r²SCAN relaxation, 126 runs (157 atoms): 85 to 944 s each on 16 vCPUs (AMD EPYC, Intel Xeon).", "HSE06 single point, 4 runs (157 atoms): 383 to 562 s each on 16 vCPUs (AMD EPYC)."]}